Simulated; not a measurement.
{"formula": "CdZnTe2", "space_group": "Cm", "property": "large polarons", "method": {"name": "r²SCAN+rVV10, by Fröhlich's model and Feynman's solution of it, from the band masses, the Born charges and the vibrations at Γ, with the response to a field in r²SCAN", "program": "dft", "known_error": "In our tests on six simple semiconductors and halides, the electrons' coupling lay within 20% of the value that follows from measurements in five (listed by Devreese, arXiv:cond-mat/0004497) and was half of it in CuCl (whose measured phonon we took from memory), and holes, edges of d or f bands and compounds of Pb, Bi or Po weren't tested."}, "notes": ["Spin–orbit coupling is left out. Where an edge is made of the levels of Te, other than s levels, it can change that carrier's mass severalfold, and the other values change with the mass.", "Masses are in electron masses, at the polar phonons' energy from each band edge, and α is the Fröhlich coupling. The model leaves out short-range forces, which can trap a carrier whatever its α.", "The remaining notes are on the crystal's structure and ground state.", "The gap in r²SCAN+rVV10 is typically 20 to 30% too narrow, by our tests.", "With spin–orbit coupling a gap in r²SCAN+rVV10 is usually too narrow, so it needn't be nearer the real one than the gap without."], "caution": "Some of these results are doubtful; see the notes after them.", "values": {"electron_frohlich_coupling": 0.284, "electron_polaron_binding_meV": 6.4, "electron_polaron_mass_m_e": 0.11, "hole_frohlich_coupling": 0.609, "hole_polaron_binding_meV": 14, "hole_polaron_mass_m_e": 0.53, "mean_longitudinal_polar_phonon_meV": 22}, "structure": {"cell": {"a": 16.469, "b": 4.433, "c": 7.714, "beta": 117.39}, "sites": [["Cd", "2a", 0, 0, 0], ["Cd", "2a", 0.2414, 0, 0.9093], ["Zn", "2a", 0.4921, 0, 0.4873], ["Zn", "2a", 0.7496, 0, 0.4172], ["Te", "2a", 0.0501, 0, 0.6985], ["Te", "2a", 0.3097, 0, 0.3185], ["Te", "2a", 0.5676, 0, 0.248], ["Te", "2a", 0.8088, 0, 0.7966]], "relaxed_in": "r²SCAN+rVV10", "starting_structure": "a calculated one from the Alexandria database"}, "ground_state": {"method": "r²SCAN+rVV10", "program": "dft", "energy_above_hull_meV_per_atom": 19, "magnetic_order": "none"}, "notes_on_the_results": {"notes": ["ε∞ is 7.52 and ε₀ is 10.2, and 1/ε∞ − 1/ε₀, as a mean over directions, is 0.0352. The longitudinal polar modes that screen most lie between 20 and 24 meV.", "Electrons, at Γ: the conductivity mass is 0.11, and α uses ⟨√m⟩² = 0.11. Summed over the polar modes, α is 0.28, and with a mean phonon of 22 meV the length √(ħ/2mω) is 39.9 Å. The polaron is bound by 6.4 meV, and its mass is 0.11.", "Holes, at Γ: the conductivity mass is 0.46, and α uses ⟨√m⟩² = 0.49. Summed over the polar modes, α is 0.61, and with a mean phonon of 22 meV the length √(ħ/2mω) is 18.6 Å. The polaron is bound by 13.8 meV, and its mass is 0.53. With the band's anisotropy, the coupling adds to the polaron's mass, to first order, as α = 0.86 would in a round band. By direction and band, the masses run from about 0.091 to 1.2 or more, so one mass stands for them only roughly.", "Each band within 0.12 eV of an edge is calculated out to 0.4 Å⁻¹ from it, and interpolated smoothly between the calculated directions. The conductivity mass is from the carriers' mean squared speed in those bands, by Boltzmann's weights. Their kT is set to two fifths of the phonons' energy, so that a parabolic band's current would be carried at that energy.", "For the coupling and the range of masses, a band is taken as a parabola in each direction, which understates α and the polaron's mass where it flattens further out. Where it doesn't reach the phonons' energy, the parabola is fitted where it comes nearest to that, and is rough. In the coupling, a split-off band counts by its Boltzmann factor at 300 K, or is left out if it's over 0.04 eV away and flat in some direction. A polaron's mass is the conductivity mass times the factor that Feynman's whole solution gives for the ellipsoid that best fits its band.", "With so narrow a calculated gap, ε∞ and a light band's mass can be far off, and the polarons' values with them.", "The remaining notes are on the crystal's structure and ground state.", "Another structure of this formula, one from the Materials Project in space group I-42d, lies 15 meV per atom below the crystal."]}, "run_times": {"this_property": ["r²SCAN+rVV10 finite-difference Γ-point phonons with their ground state (8 atoms, 96 k-points): 2.4 min on 16 vCPUs (AMD EPYC).", "r²SCAN DFPT permittivity and Born charges with their ground state (8 atoms, 96 k-points, 450-point k-mesh for the density and further k-points of its own for the field's response): 2.1 min on 16 vCPUs (AMD EPYC).", "r²SCAN+rVV10 single point with band energies (8 atoms, 45 k-points, bands at 105 k-points): 14 s on 16 vCPUs (AMD EPYC).", "Together these used 77 vCPU-minutes."]}}